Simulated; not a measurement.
{"reaction": "Ti(NMe2)3(acac) → Ti(NMe2)3 + acac", "what": "Loss of acac from (acetylacetonato)tris(dimethylamido)titanium as a radical, in the gas", "ligands": {"NMe2": "dimethylamido", "acac": "acetylacetonato"}, "about": "Each species is calculated as one uncharged molecule in vacuum, in its lowest form found, whatever its form in a real solid, liquid or vapour. Molecules are chosen to fill series, and some have never been made.", "series": ["Loss of acac from M(NMe2)3(acac) as a radical, in the gas", "Loss of X from Ti(NMe2)3X as a radical, in the gas"], "method": {"program": "The DFT code, in Gaussian basis sets, with all electrons and scalar relativity (X2C).", "structures": "Shapes, conformers and spins were searched with the learned potential OrbMol-v2. The lowest few of each spin were then relaxed in PBE0-D3(BJ), which also gave the harmonic vibrations. That used x2c-TZVPPall on C and H, and the energies' basis on other atoms.", "energies": "Single points on those structures, each with a search for lower electronic states, in x2c-TZVPPall (quadruple zeta from K on) with added diffuse functions, and with no counterpoise correction. Open shells are unrestricted, and so is a singlet where that lowers it. Each species has the spin that is lowest in ωB97M-V, which is the main method. ωB97M(2) is a double hybrid. Its second-order term can fail badly for a partly filled d shell, above all in the first row.", "CCSD(T)": "On restricted Hartree–Fock orbitals, in x2c-TZVPPall, plus MP2's change on going to x2c-QZVPPall with added diffuse functions. Hf to Hg instead have cc-pwCVTZ-PP and cc-pwCVQZ-PP, with core potentials. The valence is correlated, with any shells just under it, and the rest is frozen. It isn't extrapolated to a complete basis.", "thermal_terms": "An ideal gas at 1 bar, of rigid rotors with PBE0-D3(BJ)'s unscaled harmonic vibrations. The entropy of modes under about 100 cm⁻¹ is damped by Grimme's formula. Only one conformer counts, so entropies and free energies of floppy molecules are rough. All the methods share these terms, and the spin–orbit shift.", "charges_and_bond_orders": "Intrinsic charges and spin populations come from the DFT code's own form of intrinsic atomic orbitals, and bond orders are Wiberg–Mayer indices in similar orbitals.", "spin_orbit_coupling": "Only degenerate radicals' first-order lowering is counted, from their PBE0 orbitals, or for a free atom from the DFT code's built-in PBE atom."}, "check_against_measurements": "This reaction counts as unchecked, as the check had too few cases like it. On 30 measured transition metals' bond enthalpies (nearly all to F, Cl or methyl, and none of them to Zr or Hf), ωB97M-V is off by a mean of 18 kJ/mol (4.8%), and passes the marks that were set beforehand.", "check_of_the_search": "Of 139 random reactions that were searched again, with 2.5 times the effort and other random starts, 0 of 263 species and 2 of 32 saddles came out over 4 kJ/mol lower. The largest fall in a barrier was 41 kJ/mol (13%). The reaction enthalpies moved by a mean of 0.1 kJ/mol (0.04%). That leaves out 1 whose repeat hadn't ended.", "doubts": ["Some of these results are doubtful; see the notes after them."], "products_less_reactants": {"enthalpy_at_298_K_kJ_per_mol": {"ωB97M-V": 414.4, "PBE0-D3(BJ)": 415.7, "r²SCAN-D4": 437.9, "ωB97M(2)": 446.2, "CCSD(T)": 451.1}, "agreement": "The 5 values agree on its sign. They span 37 kJ/mol, or 9% of ωB97M-V's.", "its_parts_kJ_per_mol": {"ωB97M-V electronic energy": 425.9, "spin–orbit shift": 0.0, "PBE0-D3(BJ) zero-point energy": -13.8, "heating to 298 K": 2.3}, "PBE0-D3(BJ)_entropy_at_298_K_J_per_mol_K": 213, "ωB97M-V_Gibbs_energy_at_1_bar_kJ_per_mol": {"298 K": 351, "500 K": 306, "700 K": 262}, "D3(BJ)_dispersion's_part_of_PBE0's_value_kJ_per_mol": 29.3}, "the_broken_bond_in_PBE0-D3(BJ)": {"ligand": "acac", "binds": "by 2 of its 2 possible donor atoms", "distances_Å": {"Ti–O": [2.045, 2.104]}, "sum_of_those_bonds'_orders": 0.76, "ligand's_intrinsic_charge_e": -0.51, "ligand's_Bader_charge_e": -0.74, "electronic_energy_to_part_the_unrelaxed_fragments_kJ_per_mol": 547, "their_relaxation_afterwards_kJ_per_mol": {"the rest": -65, "the ligand": -54}}, "ceilings_on_the_rate": {"method": "A rough ceiling, as no path was searched: the equilibrium constant, times the rate at which the two products would rejoin if every collision of hard spheres 5 Å across did so, and at most kT/h. A barrier to rejoining, a change of spin or the need to line up makes the real rate lower, perhaps by powers of ten. It's the forward rate alone, in the high-pressure limit, so a small molecule at a reactor's pressure can be far slower, and a surface far faster. The rates aren't checked against measurements, and an error of 10 kJ/mol changes one 8-fold at 300 °C. The methods share their entropies, whose error can be tenfold too, and isn't in the spread.", "200 °C": {"log10_of_the_rate_per_s": {"ωB97M-V": -24.8, "PBE0-D3(BJ)": -24.9, "r²SCAN-D4": -27.4, "ωB97M(2)": -28.3, "CCSD(T)": -28.8}, "spread_across_methods_in_powers_of_ten": 4.1, "in_ωB97M-V": {"set_by": "the products' parting", "ΔH_kJ_per_mol": 413, "log10_of_the_prefactor_of_exp(−ΔH/RT)_per_s": 20.8}}, "300 °C": {"log10_of_the_rate_per_s": {"ωB97M-V": -16.8, "PBE0-D3(BJ)": -16.9, "r²SCAN-D4": -19.0, "ωB97M(2)": -19.7, "CCSD(T)": -20.2}, "spread_across_methods_in_powers_of_ten": 3.3, "in_ωB97M-V": {"set_by": "the products' parting", "ΔH_kJ_per_mol": 412, "log10_of_the_prefactor_of_exp(−ΔH/RT)_per_s": 20.7}}, "400 °C": {"log10_of_the_rate_per_s": {"ωB97M-V": -11.2, "PBE0-D3(BJ)": -11.3, "r²SCAN-D4": -13.0, "ωB97M(2)": -13.7, "CCSD(T)": -14.1}, "spread_across_methods_in_powers_of_ten": 2.8, "in_ωB97M-V": {"set_by": "the products' parting", "ΔH_kJ_per_mol": 411, "log10_of_the_prefactor_of_exp(−ΔH/RT)_per_s": 20.7}}}, "species": [{"species": "Ti(NMe2)3(acac)", "name": "(acetylacetonato)tris(dimethylamido)titanium", "formula": "C11H25N3O2Ti", "spin": "singlet", "starts_relaxed": {"by the learned potential": 32, "by DFT, until clearly higher": 1}, "in_PBE0-D3(BJ)": {"bonds_to_the_centre": [{"ligand": "NMe2", "count": 1, "distances_Å": {"Ti–N": 1.881}, "bond_order": 1.02, "relaxed_force_constant_N_per_m": 300, "ligand's_intrinsic_charge_e": -0.26}, {"ligand": "NMe2", "count": 1, "distances_Å": {"Ti–N": 1.921}, "bond_order": 0.98, "relaxed_force_constant_N_per_m": 271, "ligand's_intrinsic_charge_e": -0.31}, {"ligand": "NMe2", "count": 1, "distances_Å": {"Ti–N": 1.904}, "bond_order": 1.02, "relaxed_force_constant_N_per_m": 291, "ligand's_intrinsic_charge_e": -0.29}, {"ligand": "acac", "count": 1, "binds": "by 2 of its 2 possible donor atoms", "distances_Å": {"Ti–O": [2.045, 2.104]}, "sum_of_those_bonds'_orders": 0.76, "ligand's_intrinsic_charge_e": -0.51}], "angles_degrees": {"N–Ti–N": [98, 99, 107], "N–Ti–O": [86, 89, 93, 121, 130, 164], "O–Ti–O": [79]}, "centre's_charge_e": {"intrinsic": 1.37, "Bader": 2.18}, "dipole_moment_D": 2.55, "highest_filled_level_eV": -5.65, "orbital_gap_eV": 4.31, "zero_point_energy_kJ_per_mol": 940.4, "entropy_at_298_K_J_per_mol_K": 677, "strongest_harmonic_infrared_bands_[cm⁻¹,km/mol]": [[1000, 187], [1583, 437], [1662, 684], [2965, 527], [3000, 190]], "atoms_Å": "Ti 0.000 0.000 0.000; C -2.634 1.489 -0.206; N -1.857 0.299 -0.034; C -2.609 -0.917 -0.179; H -3.104 1.527 -1.201; H -3.444 1.553 0.536; H -2.003 2.370 -0.095; H -3.386 -1.014 0.594; H -1.955 -1.793 -0.079; H -3.100 -0.983 -1.161; C 1.385 -0.897 2.467; N 0.184 -0.364 1.877; C -0.793 -0.087 2.898; H 1.183 -1.825 3.023; H 2.134 -1.118 1.709; H 1.825 -0.186 3.184; H -1.719 0.273 2.456; H -0.431 0.679 3.602; H -1.012 -0.984 3.497; C 0.958 2.512 -1.248; N 0.843 1.706 -0.052; C 1.416 2.410 1.069; H 0.492 2.023 -2.100; H 2.010 2.714 -1.494; H 0.471 3.488 -1.105; H 1.327 1.826 1.981; H 2.480 2.632 0.899; H 0.913 3.376 1.227; C 2.245 -3.638 -0.949; C 1.445 -2.417 -1.285; O 1.062 -1.723 -0.293; C 1.165 -2.105 -2.609; C 0.430 -0.963 -2.947; C 0.171 -0.637 -4.387; O -0.042 -0.163 -2.097; H 1.655 -4.282 -0.295; H 3.133 -3.341 -0.387; H 2.546 -4.194 -1.835; H 1.530 -2.751 -3.393; H -0.905 -0.545 -4.546; H 0.613 0.335 -4.616; H 0.577 -1.386 -5.064"}}, {"species": "Ti(NMe2)3", "name": "tris(dimethylamido)titanium", "formula": "C6H18N3Ti", "spin": "doublet", "⟨S²⟩_in_ωB97M-V": 0.754, "starts_relaxed": {"by the learned potential": 32, "by DFT, until clearly higher": 1}, "in_PBE0-D3(BJ)": {"bonds_to_the_centre": [{"ligand": "NMe2", "count": 3, "distances_Å": {"Ti–N": 1.912}, "bond_order": 0.94, "relaxed_force_constant_N_per_m": 294, "ligand's_intrinsic_charge_e": -0.37}], "angles_degrees": {"N–Ti–N": [120]}, "centre's_charge_e": {"intrinsic": 1.12, "Bader": 1.73}, "centre's_intrinsic_spin_population": 1.11, "dipole_moment_D": 0.0, "highest_filled_level_eV": -4.65, "orbital_gap_eV": 4.0, "zero_point_energy_kJ_per_mol": 640.9, "entropy_at_298_K_J_per_mol_K": 517, "strongest_harmonic_infrared_bands_[cm⁻¹,km/mol]": [[599, 210], [991, 456], [1292, 172], [2966, 762], [3002, 274]], "atoms_Å": "Ti 0.000 0.000 0.000; C 2.470 1.646 0.042; N 1.031 1.610 0.056; C 0.455 2.928 0.118; H 2.889 0.636 0.031; H 2.859 2.181 -0.837; H 2.869 2.151 0.934; H 0.750 3.463 1.033; H -0.637 2.882 0.096; H 0.770 3.545 -0.736; C -2.789 -0.985 0.243; N -1.807 -0.005 0.630; C -2.342 0.972 1.542; H -2.372 -1.697 -0.473; H -3.659 -0.514 -0.237; H -3.162 -1.555 1.107; H -2.731 0.500 2.455; H -1.574 1.685 1.849; H -3.170 1.542 1.092; C 1.922 -1.640 -1.560; N 0.781 -1.607 -0.683; C 0.298 -2.927 -0.370; H 1.687 -2.147 -2.507; H 2.773 -2.170 -1.108; H 2.254 -0.629 -1.811; H -0.545 -2.882 0.324; H -0.036 -3.466 -1.269; H 1.077 -3.539 0.106"}}, {"species": "acac", "name": "the neutral radical of the acetylacetonato ligand", "formula": "C5H7O2", "smiles": "CC(=O)C=C(C)[O]", "spin": "doublet", "⟨S²⟩_in_ωB97M-V": 0.77}], "notes_on_the_results": {"doubts": ["ωB97M-V's reaction energy is 37 kJ/mol below CCSD(T)'s 463 (both electronic), so the main value is unsure."]}, "run_times": ["search over shapes, conformers and spins, with the learned potential OrbMol-v2, 3 runs (14 to 42 atoms): 49 to 570 s each on 4 vCPUs (AMD EPYC).", "PBE0-D3(BJ) relaxations and vibrations, in the DFT code, 2 runs (28 to 42 atoms): 239 to 976 s each on 16 vCPUs (AMD EPYC, Intel Xeon).", "single points in four functionals, with PBE0's charges and bond orders, in the DFT code, 2 runs (28 to 42 atoms): 211 to 491 s each on 16 vCPUs (AMD EPYC).", "PBE0-D3(BJ) relaxations and vibrations, in the DFT code (14 atoms): 62 s on 4 vCPUs (AMD EPYC).", "single points in four functionals, with PBE0's charges and bond orders, in the DFT code (14 atoms): 60 s on 4 vCPUs (AMD EPYC).", "CCSD(T) in a triple-zeta basis, and MP2 in a quadruple-zeta one, in the DFT code, 2 runs (28 to 42 atoms): 116 to 231 s each on one H200.", "CCSD(T) in a triple-zeta basis, and MP2 in a quadruple-zeta one, in the DFT code (14 atoms): 330 s on 16 vCPUs (AMD EPYC).", "PBE0-D3(BJ) single points of the two unrelaxed fragments, in the DFT code (28 atoms): 23 s on 16 vCPUs (AMD EPYC)."]}